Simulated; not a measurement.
{"formula": "BaCu2O2", "space_group": "I4_1/amd", "property": "point defect", "of": {"defect": "Cu on Ba's site"}, "method": {"name": "DD-RSH-CAM supercell at one k-point, with the atoms held where r²SCAN left them after a search in PBEsol, and corrected for its size", "program": "VASP 6.6.1, with our DFT code for the band gap and the permittivities, and pydefect 0.10.1 for the correction", "known_error": "This sort of defect wasn't checked systematically, but donors' levels deeper than 0.1 eV were 0.4 eV from measured ones on average, and anion vacancies' 0.2 eV."}, "notes": ["Charges from +1 to −3 were calculated, in a supercell of 50 atoms whose images lie 10.0 Å apart. There, at one mean-value k-point, away from Γ, VASP relaxed 17 defect structures with PBEsol, and then, with r²SCAN, the best at each charge that the defect held. A relaxation stops, often at its first step in the second functional, once it is predicted to gain under 4 meV more in the first or 8 meV in the second, and that gain is counted. One that runs out of steps may have up to 50 meV left. The size correction (after Kumagai and Oba) uses a static permittivity of 11.0 to 16.5 by axis.", "The remaining notes are on the crystal's structure and ground state.", "r²SCAN puts Cu's and Ag's filled d levels too high, so such a compound's gap is typically 0.8 to 1.5 eV too narrow, and can close."], "caution": "Some of these results are doubtful; see the notes after them.", "structure": {"origin_choice": 2, "cell": {"a": 5.729, "c": 10.033}, "sites": [["Ba", "4a", 0, 0.75, 0.125], ["Cu", "8d", 0, 0, 0.5], ["O", "8e", 0, 0.25, 0.1372]], "relaxed_in": "r²SCAN", "starting_structure": "a measured one from the Crystallography Open Database"}, "values": {"host_band_gap_eV": 3.52, "stable_charges": null, "transition_levels": [{"charges": "0/-1", "above_valence_band_eV": null, "below_conduction_band_eV": null}, {"charges": "-1/-2", "above_valence_band_eV": null, "below_conduction_band_eV": null}, {"charges": "-2/-3", "above_valence_band_eV": 3.21, "below_conduction_band_eV": 0.31}]}, "ground_state": {"method": "r²SCAN", "program": "our DFT code", "energy_above_hull_meV_per_atom": 0, "magnetic_order": "none"}, "notes_on_the_results": {"notes": ["VASP then ran DD-RSH-CAM on six of the defect's structures and on the perfect cell, with the atoms held. Those are the states that were stable in r²SCAN or might become so, and the hybrid hasn't tested any other charge. The valence-band top is the perfect cell's highest level, moved by r²SCAN's step from its k-point to the true top, and the gap of 3.5 eV is DD-RSH-CAM's by our DFT code. DD-RSH-CAM's share of exact exchange falls from 100% at short range to 18% at long range, which is the inverse of the crystal's electronic permittivity, and is half way between at 0.4 Å. In our tests DD-RSH-CAM gives Cu₂O its measured gap, but makes those of CuCl, CuBr and CuI 0.5 to 0.8 eV too wide.", "The study in r²SCAN has these doubts. A separate search, for the crystal's doping limits, found this defect lower, with a formation energy at the valence-band top of 1.82 eV at a charge of −1. So which charges are stable isn't settled, nor is any level or energy that this undercuts. The hybrid ran only on its structures, so a level beside a charge of 0 and −1 isn't settled here either.", "As the Fermi level rises through the gap, the defect's charge seems to go from 0 to −1, then −2, then −3. (0/−1) isn't settled, and came out 1.52 eV above the valence-band top and 2.00 eV below the conduction-band bottom. (−1/−2) isn't settled, and came out 3.10 eV above the valence-band top and 0.42 eV below the conduction-band bottom. (−2/−3) lies 3.21 eV above the valence-band top and 0.31 eV below the conduction-band bottom. No positive state was found to be stable in the gap.", "Counting from the valence-band top, the study from r²SCAN's energies, in HSE06's gap of 2.6 eV, has (0/−1) at 0.82 eV. That puts (0/−1) 1.77 eV below HSE06's conduction-band bottom. Not all of that study's levels are settled.", "At a charge of −1, it has 2 O at 1.89 Å, where Ba had 6 O at 2.63 to 2.87 Å, and lies 1.6 Å off the site. At a charge of −2, with one unpaired electron and 36% of the atoms' spin on one Cu and one O, it has 1 O at 2.09 Å and 1 Cu at 2.54 Å, where Ba had 6 O at 2.63 to 2.87 Å, and lies 1.1 Å off the site. At a charge of 0, with one unpaired electron and 61% of the atoms' spin on one Cu, it has 3 O at 1.96 to 2.08 Å, where Ba had 6 O at 2.63 to 2.87 Å, and lies 1.3 Å off the site. At a charge of −3, it has 5 Cu at 2.72 to 3.77 Å, 3 O at 2.83 to 3.29 Å and 4 Ba at 3.20 to 3.78 Å, where Ba had 6 O at 2.63 to 2.87 Å, 2 Cu at 3.44 Å and 1 Ba at 3.81 Å, and lies 0.7 Å off the site.", "At a charge of 0, DD-RSH-CAM leaves a force of 1.3 eV/Å, net of any in the perfect cell, on an atom, so that state might gain up to some tenths of an eV by relaxing.", "At a charge of +1 at least one starting structure didn't settle, or rearranged the whole cell, and is left out. Where Cu has a partly filled d or f shell, its levels are less sure, since its structures and spins are r²SCAN's, and a hybrid too can misplace such a shell.", "Places off the site weren't searched at a charge of −1, and so small an ion may lie lower at one. Only the nearest neighbours are listed, so longer bonds may be left out."]}, "run_times": {"this_property": ["Our DFT code, r²SCAN DFPT permittivity and Born charges with their ground state (10 atoms, 5×5×5 k-mesh, 5×5×5 k-mesh for the density and further k-points of its own for the field's response): 15 s on 16 vCPUs (AMD EPYC).", "Our DFT code, RPA@r²SCAN dielectric matrix at one q-point with its ground state (10 atoms, 4 k-points, 687 empty bands, 150 eV screening cutoff): 11 s on 16 vCPUs (AMD EPYC).", "Our DFT code, DD-RSH-CAM single point (10 atoms, 75 k-points): 30 s on 16 vCPUs (AMD EPYC).", "Our DFT code, r²SCAN single point (10 atoms, 75 k-points): 9 s on 4 vCPUs (Intel Xeon Platinum 8259CL).", "Our DFT code, HSE06 single point (10 atoms, 75 k-points): 19 s on 16 vCPUs (AMD EPYC).", "Our DFT code, r²SCAN single point with band energies (10 atoms, 5×5×5 k-mesh, bands at 4 k-points): 8 s on 4 vCPUs (AMD EPYC).", "Our DFT code, r²SCAN DFPT Γ-point phonons, permittivity and Born charges with their ground state (10 atoms, 5×5×5 k-mesh, 5×5×5 k-mesh for the density and further k-points of its own for the field's response): 31 s on 16 vCPUs (AMD EPYC).", "pydefect, finite-size charge corrections, 29 runs: 2 to 3 s each on 4 vCPUs (AMD EPYC), summing to 65 s.", "Its runs, timed or not, include those on the perfect crystal, and the semilocal search for the defect's structures."]}}